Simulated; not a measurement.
{"formula": "SnO", "space_group": "P4/nmm", "property": "the formation energy and the cohesive energy", "method": {"name": "the RPA on formation and cohesion, starting from the crystal as relaxed in r²SCAN+rVV10", "program": "VASP 6.6.1", "as_run": ["VASP calculated the energy by the RPA, with exact exchange, on r²SCAN's orbitals, for the structure that r²SCAN+rVV10 relaxed, and moved no atom."], "by_quantity": ["formation energy: RPA; from white Sn", "cohesive energy: RPA"], "in_general": "Exact exchange plus correlation in the random-phase approximation (RPA), on r²SCAN's orbitals, for the relaxed crystal, its elements and most free atoms, without vibrations. It takes metals and magnets. In our tests it missed 41 measured formation enthalpies by 0.05 eV per atom on average, and r²SCAN by 0.07. Twelve light insulators' cohesive energies were 0.1 to 0.4 eV per atom below the measurements in Goldzak et al. (2022). VASP gives the exchange and correlation energies. In a second check, our DFT code repeats them for the crystal and most elements, but no free atom. Our own scripts combine and extrapolate runs with several cutoffs, k-meshes, boxes and frozen cores.", "caveats": ["In our tests the RPA bound most nonmagnetic oxides and fluorides too weakly, usually by under 0.1 eV per atom, and at worst by about 0.2.", "The error is judged from the changes with the k-mesh and from tests against a second program. The cohesive energy's error also has an allowance for the free atoms, which is largest, and partly a guess, for an open d shell. Both errors leave out the RPA's own error.", "The RPA's orbitals, r²SCAN's and not PBEsol's, were chosen here partly because they matched measured energies and volumes slightly better, in tests that may have included this crystal."]}, "notes": ["VASP calculated the energy by the RPA, with exact exchange, on r²SCAN's orbitals, for the structure that r²SCAN+rVV10 relaxed, and moved no atom.", "The error is judged from the changes with the k-mesh and from tests against a second program. The cohesive energy's error also has an allowance for the free atoms, which is largest, and partly a guess, for an open d shell. Both errors leave out the RPA's own error. Between two forms of one formula the elements cancel, which usually leaves an error of 0.01 to 0.025 eV per atom. The calculations went as far as 96 k-points for SnO."], "values": {"formation_energy_by_the_RPA_in_eV_per_atom": "-1.43 (from white Sn)", "cohesive_energy_by_the_RPA_in_eV_per_atom": 4.29}, "structure": {"origin_choice": 2, "cell": {"a": 3.794, "c": 4.767}, "sites": [["Sn", "2c", 0.25, 0.25, 0.2403], ["O", "2a", 0.75, 0.25, 0]], "relaxed_in": "r²SCAN+rVV10", "starting_structure": "a measured one from the Crystallography Open Database"}, "notes_on_the_results": {"notes": ["Formation energy by the RPA: −1.43 ± 0.03 eV per atom, from white Sn (space group I4_1/amd) and O₂ molecules, whose energies were found beforehand. Solid Sn is as r²SCAN+rVV10 relaxed it.", "r²SCAN+rVV10 itself gives a formation energy of −1.426 eV per atom, from grey Sn (space group Fd-3m). In our tests the RPA bound most nonmagnetic oxides and fluorides too weakly, usually by under 0.1 eV per atom, and at worst by about 0.2.", "Cohesive energy by the RPA: 4.29 ± 0.06 eV per atom, from free atoms, without zero-point motion. For comparison, it gives 3.28 for white Sn and 2.46 for O₂ molecules, in eV per atom.", "r²SCAN+rVV10 itself gives a cohesive energy of 4.58 eV per atom. On the same structure as the RPA, exact exchange alone gives 2.0 eV per atom. All of these leave out spin–orbit coupling, which lowers a free atom of Sn, whose shell is open. That alone would make a measured cohesive energy lower, by up to about 0.15 eV per atom."], "on_the_method": {"uncertainty_of_the_calculation": {"formation energy": "0.03 eV per atom", "cohesive energy": "0.06 eV per atom"}}}, "run_times": {"this_calculation": ["Choice of k-meshes: 1 s on 4 vCPUs (AMD EPYC).", "VASP, r²SCAN ground state (4 atoms, 3,888 k-points): 3.8 min on 16 vCPUs (Intel Xeon).", "VASP, RPA@r²SCAN total energy with its ground state (4 atoms, 18 k-points, 540 eV cutoff, all bands, 360 eV response cutoff): 18 min on 32 vCPUs (AMD EPYC).", "VASP, EXX@r²SCAN energy with its ground state, 2 runs (4 atoms, 3×3×3 k-mesh): 21 to 28 s each on 16 vCPUs (AMD EPYC).", "VASP, RPA@r²SCAN total energy at reduced cutoffs with its ground state, 2 runs (4 atoms, 400 eV cutoff, bands to 210 eV, 143 eV response cutoff): 54 s (18 k-points) and 3.2 min (48 k-points) on 16 vCPUs.", "VASP, RPA@r²SCAN total energy at reduced cutoffs with its ground state (4 atoms, 96 k-points, 400 eV cutoff, bands to 210 eV, 143 eV response cutoff): 7.6 min on 32 vCPUs (AMD EPYC).", "Together these used 16 vCPU-hours."]}}